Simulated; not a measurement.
{"reaction": "PH3 + NH3 → PH2(NH2) + H2", "what": "Exchange of H in phosphine with NH3, in the gas", "ligands": {"NH2": "amido"}, "about": "Each species is calculated as one uncharged molecule in vacuum, in its lowest form found, whatever its form in a real solid, liquid or vapour. Molecules are chosen to fill series, and some have never been made.", "series": ["Exchange of H in MH3 with NH3, in the gas", "Exchange of X in PX3 with NH3, in the gas", "Exchange of H in PH3 with a co-reactant, in the gas"], "method": {"program": "The DFT code, in Gaussian basis sets, with all electrons and scalar relativity (X2C).", "structures": "Shapes, conformers and spins were searched with the learned potential OrbMol-v2. The lowest few of each spin were then relaxed in PBE0-D3(BJ), which also gave the harmonic vibrations. That used x2c-TZVPPall on C and H, and the energies' basis on other atoms.", "energies": "Single points on those structures, each with a search for lower electronic states, in x2c-TZVPPall (quadruple zeta from K on) with added diffuse functions, and with no counterpoise correction. Open shells are unrestricted, and so is a singlet where that lowers it. Each species has the spin that is lowest in ωB97M-V, which is the main method. ωB97M(2) is a double hybrid.", "CCSD(T)": "On restricted Hartree–Fock orbitals, in x2c-TZVPPall, plus MP2's change on going to x2c-QZVPPall with added diffuse functions. Hf to Hg instead have cc-pwCVTZ-PP and cc-pwCVQZ-PP, with core potentials. The valence is correlated, with any shells just under it, and the rest is frozen. It isn't extrapolated to a complete basis.", "thermal_terms": "An ideal gas at 1 bar, of rigid rotors with PBE0-D3(BJ)'s unscaled harmonic vibrations. The entropy of modes under about 100 cm⁻¹ is damped by Grimme's formula. Only one conformer counts, so entropies and free energies of floppy molecules are rough. All the methods share these terms, and the spin–orbit shift.", "charges_and_bond_orders": "Intrinsic charges and spin populations come from the DFT code's own form of intrinsic atomic orbitals, and bond orders are Wiberg–Mayer indices in similar orbitals.", "spin_orbit_coupling": "Only degenerate radicals' first-order lowering is counted, from their PBE0 orbitals, or for a free atom from the DFT code's built-in PBE atom."}, "check_against_measurements": "This reaction counts as unchecked, as the check had too few cases like it. On 30 measured exchange enthalpies (nearly all the mean, per ligand, of replacing all of a centre's halides, methyls or hydrides with HF or water), ωB97M-V is off by a mean of 5 kJ/mol (11%), and passes the marks that were set beforehand.", "check_of_the_search": "Of 139 random reactions that were searched again, with 2.5 times the effort and other random starts, 0 of 263 species and 2 of 32 saddles came out over 4 kJ/mol lower. The largest fall in a barrier was 41 kJ/mol (13%). The reaction enthalpies moved by a mean of 0.1 kJ/mol (0.04%). That leaves out 1 whose repeat hadn't ended.", "products_less_reactants": {"enthalpy_at_298_K_kJ_per_mol": {"ωB97M-V": 38.4, "PBE0-D3(BJ)": 41.6, "r²SCAN-D4": 39.7, "ωB97M(2)": 40.0, "CCSD(T)": 41.0}, "agreement": "The 5 values agree on its sign. They span 3 kJ/mol, or 8% of ωB97M-V's.", "its_parts_kJ_per_mol": {"ωB97M-V electronic energy": 49.6, "spin–orbit shift": 0.0, "PBE0-D3(BJ) zero-point energy": -11.9, "heating to 298 K": 0.7}, "PBE0-D3(BJ)_entropy_at_298_K_J_per_mol_K": -13, "ωB97M-V_Gibbs_energy_at_1_bar_kJ_per_mol": {"298 K": 42, "500 K": 44, "700 K": 45}, "D3(BJ)_dispersion's_part_of_PBE0's_value_kJ_per_mol": -2.4}, "barrier": {"path": "One step, in the reactant's spin, in which one molecule of the co-reactant binds to the centre, and passes a hydrogen to the leaving ligand's donor atom. No other mechanism was searched, and one may be faster. Any complex of the two reactants isn't calculated here. Where a Lewis acid meets a base such as NH3 or H2O, the barrier from their complex can be higher by 100 kJ/mol or more.", "search": "It's the lowest found in 16 tries with the learned potential OrbMol-v2, refined in PBE0-D3(BJ). It was followed downhill to both sides in PBE0-D3(BJ) too.", "check_against_measurements": "This kind of step is unchecked, as the check had no such case. A check on 9 measured activation energies (of β-hydride elimination from alkyls of B, Al and Ga, and of the decay of SiH4, Si2H6 and GeH4) missed its marks, as only 5 gave a saddle in PBE0. With ωB97M-V added for such saddles, 9 of the same cases give one, and ωB97M-V is off by a mean of 10 kJ/mol (6.3%), and most on Si2H6, whose saddle lies under its products. Its changes between like molecules are 83% off, and too few are clear for a verdict.", "from_the_separate_reactants_to_the_saddle_without_tunnelling": {"enthalpy_at_298_K_kJ_per_mol": {"ωB97M-V": 258.9, "PBE0-D3(BJ)": 241.7, "r²SCAN-D4": 243.7, "ωB97M(2)": 266.0, "CCSD(T)": 268.9}, "agreement": "The 5 values agree on its sign. They span 27 kJ/mol, or 11% of ωB97M-V's.", "its_parts_kJ_per_mol": {"ωB97M-V electronic energy": 268.0, "spin–orbit shift": 0.0, "PBE0-D3(BJ) zero-point energy": -1.8, "heating to 298 K": -7.4}, "PBE0-D3(BJ)_entropy_at_298_K_J_per_mol_K": -135, "ωB97M-V_Gibbs_energy_at_1_bar_kJ_per_mol": {"298 K": 299, "500 K": 327, "700 K": 354}, "D3(BJ)_dispersion's_part_of_PBE0's_value_kJ_per_mol": -6.4}, "saddle_in_PBE0-D3(BJ)": {"imaginary_wavenumber_cm⁻¹": 1025, "breaking": [{"bond": "N–H", "length_Å": 1.122, "order": 0.6}, {"bond": "P–H", "length_Å": 1.933, "order": 0.34}], "forming": [{"bond": "H–H", "length_Å": 1.314, "order": 0.23}, {"bond": "P–N", "length_Å": 1.859, "order": 0.7}], "moving_hydrogen's_intrinsic_charge_e": 0.28, "centre's_intrinsic_charge_e": 0.3, "atoms_Å": "P 0.000 0.000 0.000; H 0.717 0.874 0.845; H -0.668 1.144 -0.665; H 0.252 -1.225 1.473; N -1.563 -0.114 0.999; H -0.998 -0.853 1.627; H -1.828 0.741 1.474; H -2.352 -0.467 0.463"}}, "rates": {"method": "Transition-state theory for this one path, with no tunnelling or recrossing, for a free precursor molecule in 100 Pa of the co-reactant. It's capped where the step or its reverse would outrun the collisions of hard spheres 5 Å across. Where the two bind by over about 90 kJ/mol, most of the precursor can be held as their complex, and reacts more slowly than this. It's the forward rate alone, in the high-pressure limit, so a small molecule at a reactor's pressure can be far slower, and a surface far faster. The rates aren't checked against measurements, and an error of 10 kJ/mol changes one 8-fold at 300 °C. The methods share their entropies, whose error can be tenfold too, and isn't in the spread.", "200 °C": {"log10_of_the_rate_per_s": {"ωB97M-V": -25.7, "PBE0-D3(BJ)": -23.8, "r²SCAN-D4": -24.0, "ωB97M(2)": -26.5, "CCSD(T)": -26.8}, "spread_across_methods_in_powers_of_ten": 3.0, "in_ωB97M-V": {"set_by": "the saddle", "ΔH_kJ_per_mol": 258, "log10_of_the_prefactor_of_exp(−ΔH/RT)_per_s": 2.8}}, "300 °C": {"log10_of_the_rate_per_s": {"ωB97M-V": -20.6, "PBE0-D3(BJ)": -19.1, "r²SCAN-D4": -19.2, "ωB97M(2)": -21.3, "CCSD(T)": -21.5}, "spread_across_methods_in_powers_of_ten": 2.5, "in_ωB97M-V": {"set_by": "the saddle", "ΔH_kJ_per_mol": 259, "log10_of_the_prefactor_of_exp(−ΔH/RT)_per_s": 3.0}}, "400 °C": {"log10_of_the_rate_per_s": {"ωB97M-V": -17.0, "PBE0-D3(BJ)": -15.7, "r²SCAN-D4": -15.9, "ωB97M(2)": -17.6, "CCSD(T)": -17.8}, "spread_across_methods_in_powers_of_ten": 2.1, "in_ωB97M-V": {"set_by": "the saddle", "ΔH_kJ_per_mol": 260, "log10_of_the_prefactor_of_exp(−ΔH/RT)_per_s": 3.1}}}, "species": [{"species": "PH3", "name": "phosphine", "formula": "H3P", "spin": "singlet", "starts_relaxed": {"by the learned potential": 16, "by DFT, until clearly higher": 3}, "in_PBE0-D3(BJ)": {"bonds_to_the_centre": [{"ligand": "H", "count": 3, "distances_Å": {"P–H": 1.419}, "bond_order": 1.0, "relaxed_force_constant_N_per_m": 334, "ligand's_intrinsic_charge_e": 0.01}], "angles_degrees": {"H–P–H": [93]}, "centre's_charge_e": {"intrinsic": -0.03, "Bader": 1.5}, "dipole_moment_D": 0.63, "highest_filled_level_eV": -7.89, "orbital_gap_eV": 7.65, "zero_point_energy_kJ_per_mol": 62.8, "entropy_at_298_K_J_per_mol_K": 210, "strongest_harmonic_infrared_bands_[cm⁻¹,km/mol]": [[1002, 17], [1131, 22], [2407, 29], [2418, 100]], "atoms_Å": "P 0.000 0.000 0.000; H 1.240 -0.593 -0.353; H 0.581 1.280 0.195; H 0.134 -0.353 1.368"}}, {"species": "NH3", "name": "ammonia", "formula": "H3N", "smiles": "N", "spin": "singlet"}, {"species": "PH2(NH2)", "name": "aminophosphine", "formula": "H4NP", "spin": "singlet", "starts_relaxed": {"by the learned potential": 24, "by DFT, until clearly higher": 3}, "in_PBE0-D3(BJ)": {"bonds_to_the_centre": [{"ligand": "H", "count": 1, "distances_Å": {"P–H": 1.429}, "bond_order": 0.94, "relaxed_force_constant_N_per_m": 306, "ligand's_intrinsic_charge_e": -0.05}, {"ligand": "H", "count": 1, "distances_Å": {"P–H": 1.419}, "bond_order": 0.96, "relaxed_force_constant_N_per_m": 326, "ligand's_intrinsic_charge_e": -0.02}, {"ligand": "NH2", "count": 1, "distances_Å": {"P–N": 1.703}, "bond_order": 0.98, "relaxed_force_constant_N_per_m": 339, "ligand's_intrinsic_charge_e": -0.28}], "angles_degrees": {"H–P–H": [93], "H–P–N": [99, 104]}, "centre's_charge_e": {"intrinsic": 0.36, "Bader": 1.76}, "dipole_moment_D": 1.6, "highest_filled_level_eV": -7.28, "orbital_gap_eV": 6.81, "zero_point_energy_kJ_per_mol": 115.2, "entropy_at_298_K_J_per_mol_K": 259, "strongest_harmonic_infrared_bands_[cm⁻¹,km/mol]": [[473, 165], [1070, 35], [2327, 118], [2389, 77], [3698, 37]], "atoms_Å": "P 0.000 0.000 0.000; H 1.189 -0.262 -0.748; H -0.526 0.844 -1.013; N 0.485 1.194 1.113; H 0.613 0.856 2.052; H 1.197 1.861 0.861"}}, {"species": "H2", "name": "hydrogen", "formula": "H2", "smiles": "[H][H]", "spin": "singlet"}], "run_times": ["search over shapes, conformers and spins, with the learned potential OrbMol-v2, 4 runs (2 to 6 atoms): 10 to 13 s each on 4 vCPUs (AMD EPYC).", "PBE0-D3(BJ) relaxations and vibrations, in the DFT code, 4 runs (2 to 6 atoms): 3 to 21 s each on 4 vCPUs (AMD EPYC).", "single points in four functionals, with PBE0's charges and bond orders, in the DFT code, 5 runs (2 to 8 atoms): 10 to 23 s each on 4 vCPUs (AMD EPYC).", "CCSD(T) in a triple-zeta basis, and MP2 in a quadruple-zeta one, in the DFT code, 4 runs (2 to 6 atoms): 3 to 5 s each on 4 vCPUs (AMD EPYC).", "search for the saddle point, with the learned potential OrbMol-v2 (8 atoms): 46 s on 4 vCPUs (Intel Xeon).", "PBE0-D3(BJ) saddle search and vibrations, in the DFT code (8 atoms): 45 s on 4 vCPUs (AMD EPYC).", "CCSD(T) in a triple-zeta basis, and MP2 in a quadruple-zeta one, in the DFT code (8 atoms): 5 s on 8 vCPUs (AMD EPYC)."]}